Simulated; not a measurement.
{"formula": "C10H16N2S2", "space_group": "C2/c", "property": "Bader charges", "method": {"name": "r²SCAN+rVV10, with Bader's analysis of the density", "program": "our DFT code", "known_error": "In our tests on over 100 crystals, our DFT code's and VASP's mean charges of an element differed by 0.01 e in the median, and by about 0.3 e at most, in perchlorates, where our DFT code's match a calculation with all the electrons."}, "notes": ["Sites are numbered by element in the order of the structure's list, and are given only where an element's atoms differ by 0.05 e or more.", "A Bader charge is not an oxidation state: in a salt it's usually smaller, and in an alloy it also counts how the atoms share the space.", "Our own script averages the atoms' charges, and gives any maximum of the density on a bond between two like atoms of a non-metal or metalloid to those atoms.", "The remaining notes are on the crystal's structure and ground state.", "In a crystal of molecules, the gap in r²SCAN+rVV10 was typically 35 to 45% narrower than by G₀W₀ in our tests."], "values": {"mean_charges_e": {"C": 0.18, "H": 0.05, "N": -1.29, "S": -0.03}, "charges_of_unlike_sites_e": {"C1": 0.04, "C2": 0.0, "C3": 0.22, "C4": 0.34, "C5": 0.32}, "mean_basin_volumes_Å3": {"C": 8.2, "H": 6.1, "N": 10.8, "S": 31.3}}, "structure": {"cell": {"a": 20.591, "b": 5.539, "c": 10.918, "beta": 122.15}, "sites": [["C", "8f", 0.0394, 0.2338, 0.3207], ["C", "8f", 0.0549, 0.4548, 0.4182], ["C", "8f", 0.1036, 0.2328, 0.2918], ["C", "8f", 0.1326, 0.4465, 0.9547], ["C", "8f", 0.2215, 0.4678, 0.3703], ["H", "8f", 0.0105, 0.4076, 0.863], ["H", "8f", 0.0433, 0.0668, 0.3782], ["H", "8f", 0.0559, 0.4029, 0.5154], ["H", "8f", 0.1309, 0.2556, 0.9284], ["H", "8f", 0.1781, 0.471, 0.0684], ["H", "8f", 0.2156, 0.3583, 0.8179], ["H", "8f", 0.2331, 0.326, 0.3154], ["H", "8f", 0.2314, 0.0185, 0.5167], ["N", "8f", 0.1516, 0.4124, 0.365], ["S", "8f", 0.1123, 0.0319, 0.1872]], "relaxed_in": "r²SCAN+rVV10", "starting_structure": "a measured one from the Crystallography Open Database"}, "ground_state": {"method": "r²SCAN+rVV10", "program": "our DFT code", "energy_above_hull_meV_per_atom": 121, "magnetic_order": "none"}, "notes_on_the_results": {"notes": ["The remaining notes are on the crystal's structure and ground state.", "Its volume ends 6% smaller than in the measured structure from which it began. The calculation leaves out thermal and zero-point expansion."]}, "run_times": {"this_property": ["Our DFT code, r²SCAN+rVV10 single point with Bader charges (60 atoms, 96 k-points): 28 s on 16 vCPUs (AMD EPYC)."]}}